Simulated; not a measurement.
{"formula": "Ir2Si", "space_group": "Pnma", "property": "surface energy and work function", "of": {"face": "(1 0 1)", "termination": "Ir, with Si at 0.46 Å beneath it as cut"}, "method": {"name": "r²SCAN on a slab", "program": "dft", "known_error": "In our r²SCAN tests, work functions were 0.2 eV too low on average and up to 0.7 (37 faces of 16 crystals), and five elements' mean surface energies within 21% of measurement; compounds' are untested."}, "notes": ["The surface stress is rough: in our test on one face of a metal, it went from 0.8 to 1.9 N/m with the mesh and the thickness.", "The cut breaks 32.3 Ir–Ir (2.75 to 2.96 Å) and 26.9 Ir–Si (2.41 to 2.89 Å) bonds per nm², for the two new faces together.", "The slab is bare and stoichiometric. A learned potential (PET-OMat) chose its cut and starting positions, from which r²SCAN relaxed it. A reconstruction may have been missed, and no other thickness was tried.", "The values leave out spin–orbit coupling.", "The remaining notes are on the crystal's structure and ground state.", "A real form can lie above another if it is made at high pressure or temperature. DFT can also misrank two forms, as r²SCAN puts rutile above anatase, and hcp Co above bcc."], "caution": "The crystal's structure or ground state is in some doubt; see the notes after the results.", "values": {"surface_energy_J_per_m2": 2.51, "work_function_eV": 5.03, "tensile_surface_stress_averaged_over_directions_N_per_m": 2.6, "outer_atoms_move_out_from_slab_middle_A": {"Ir": -0.47}}, "structure": {"cell": {"a": 5.281, "b": 3.985, "c": 7.669}, "sites": [["Ir", "4c", 0.0232, 0.25, 0.2], ["Ir", "4c", 0.1603, 0.25, 0.574], ["Si", "4c", 0.2064, 0.25, 0.8989]], "relaxed_in": "r²SCAN", "starting_structure": "a calculated one from the Materials Project", "slab": {"atoms": 36, "thickness_A": 13.0, "surface_cell": {"a": 3.99, "b": 9.31, "gamma": 90.0}}}, "ground_state": {"method": "r²SCAN", "program": "dft", "energy_above_hull_meV_per_atom": 75, "magnetic_order": "none"}, "notes_on_the_results": {"notes": ["Another cut of this face gives 2.49 J/m².", "The remaining notes are on the crystal's structure and ground state.", "Another structure of this formula, one from Alexandria in space group Fm-3m, lies 43 meV per atom below the crystal."]}, "run_times": {"this_property": ["The learned potential PET-OMat, first guess at the structure, which DFT may not use (12 atoms): 11 s on 4 vCPUs (Intel Xeon).", "The learned potential PET-OMat, screening and relaxations of candidate slabs, 4 runs (at most 112 atoms): from 36 s (1 face) to 3.5 min (14 faces) on 16 vCPUs, summing to 5.6 min.", "r²SCAN relaxation in a fixed cell, 5 runs (cell with vacuum): from 2.4 min (24 atoms, 70 k-points, 5 steps) to 5.6 min (36 atoms, 40 k-points, 7 steps) on 16 vCPUs, summing to 21 min.", "r²SCAN single point, 8 runs: from 12 s (12 atoms, 1,386 k-points) to 1.9 min (36 atoms, 84 k-points, cell with vacuum) on 16 vCPUs, summing to 6.4 min.", "Together these used 8.8 vCPU-hours.", "These runs were for 5 cuts of its faces together."]}}